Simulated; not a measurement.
{"material": "amorphous Hf₀.₉Sc₀.₁O₁.₉₅ on monolayer MoS₂", "family": "amorphous insulators on monolayer channels", "design": {"channel": "MoS2", "host": "Hf", "guest": "Sc", "share": 0.1, "nitrogen": 0}, "what": "one periodic stack of amorphous Hf₀.₉Sc₀.₁O₁.₉₅ and monolayer MoS₂, with two interfaces", "formula": "Hf34Mo12Sc4H8O78S24", "method": "A stack is periodic, with one perfect trigonal prismatic sheet of 12 formula units between the two faces of a film of the insulator. The film was melted and quenched alone by the learned potential PET-MAD, with every mass set to 25 u, and four hydrogens on each face, which extra anions balance (two H₂O in an oxide). Restraints kept it within 21 Å, the anions apart, and each hydrogen on an anion near its face. That potential, with D3's dispersion, laid the sheet on the film and set the stack's height. Then r²SCAN+rVV10 relaxed its atoms for up to about eight steps at Γ, and r²SCAN at one other k-point lined up the sheet and the film's middle by the potentials at their atoms. The insulator's edges are medians over 6 cells of the glass alone, which PET-MAD quenched and r²SCAN relaxed. They are from PBE0 with 1/ε∞ of exact exchange, in one snapshot of PET-MAD's zero-point and 300 K vibrations. The sheet is cut from the 2H crystal, as r²SCAN+rVV10 relaxes that. Its edges are the free sheet's in HSE06, each moved as spin–orbit coupling moves r²SCAN's. The code is our DFT code, but for the crystal, the spin–orbit shifts and the glass's ε∞, which are VASP's.", "check_against_measurements": {"summary": "This method failed its check, against 20 barriers for holes by photoemission on MoS₂ and WS₂ of one or more layers. A change of insulator was 1.31 eV off (root mean square), where 0.5 was allowed and predicting no change gives 1.28. The values were 1.0 eV off, and the worst, one each of TiO₂ and ZnO, 2.5 eV. Three changes of channel on silica were 0.95 eV off, against 0.57. Six conduction edges by internal photoemission were from 0.4 eV too low to 1.4 eV too high. These figures are from before hydrogen was tethered to the anions in the melt. The channel's gap, which the barrier for electrons subtracts, is unchecked, as are the density, the permittivity and the bonds.", "properties": {}}, "caveats": ["The barriers rest on the dipoles of the film's faces, which the potential and the assumed amount of hydrogen set, and the standard errors leave that out. The potential feels no long-range field, and nothing keeps a film unpolarised. So a stack's barriers are for the film's middle, between faces whose own can differ by 2 eV. An insulator that is grown on a sheet may meet it quite differently, and its screening of the sheet's gap isn't included.", "A stack has a gap if r²SCAN gives it over 0.3 eV at its one k-point. The others are averaged in, and the mean is unsound if they are the majority.", "By our own rule, a cell is partly crystallised if its cations' strongest Bragg peak is over half a perfect crystal's. Glassy ones have 0.15 to 0.4 of it, and some lie between.", "The hybrid's gaps of these glasses can miss those of real films by about 2 eV either way. Silica's is 9.9 eV against a measured 8.9 (Afanas'ev and Stesmans, 2000).", "The quick quench leaves defects in some films, such as molecules of water, or silicon with under four anions."], "against_photoemission": "This very pair wasn't compared. In the check's HfO₂ on multilayer MoS₂, the barrier for holes is 0.19 eV above the median of 2 series of measurements (whose values span 0.2 eV). This design may miss by another amount.", "this_stack": {"electron_barrier_ev": 2.783, "hole_barrier_ev": 1.187, "r2scan_gap_at_one_k_point_ev": 2.148}, "mean_of_all_stacks": {"electron_barrier_ev": 2.398, "hole_barrier_ev": 1.575, "percent_with_a_gap": 100.0}, "partly_crystallised": false, "strongest_bragg_peak_of_the_cations": 0.255, "closest_pair_across_without_hydrogen": {"atoms": "S–O", "angstrom": 3.17}, "hydrogens_on_no_anion": 0, "oxygens_with_two_or_more_hydrogens": 1, "quench_ps": 14.7, "structure_from_learned_potential": {"lattice_angstrom": [[11.0, 0.0, 0.0], [-5.5, 9.526, 0.0], [0.0, 0.0, 27.187]], "sites_fractional": [["Mo", 0.1511, 0.6605, 0.0604], ["S", 0.8164, 0.3259, 0.0038], ["S", 0.8185, 0.3274, 0.1178], ["Mo", 0.317, 0.9928, 0.0612], ["S", 0.9845, 0.6608, 0.0033], ["S", 0.9849, 0.661, 0.1175], ["Mo", 0.1508, 0.1603, 0.0606], ["S", 0.818, 0.827, 0.0032], ["S", 0.8177, 0.8272, 0.1174], ["Mo", 0.318, 0.4939, 0.0603], ["S", 0.9846, 0.1599, 0.0033], ["S", 0.9841, 0.1601, 0.1176], ["Mo", 0.4845, 0.8263, 0.0605], ["S", 0.1511, 0.4939, 0.0032], ["S", 0.1513, 0.4939, 0.1174], ["Mo", 0.4836, 0.3266, 0.0612], ["S", 0.1514, 0.9938, 0.0036], ["S", 0.15, 0.9936, 0.1179], ["Mo", 0.651, 0.661, 0.0602], ["S", 0.3179, 0.3268, 0.0036], ["S", 0.3167, 0.3275, 0.1178], ["Mo", 0.8178, 0.9932, 0.0604], ["S", 0.4844, 0.6604, 0.0031], ["S", 0.4844, 0.6603, 0.1175], ["Mo", 0.6503, 0.1594, 0.0612], ["S", 0.3182, 0.8274, 0.0036], ["S", 0.318, 0.8261, 0.1179], ["Mo", 0.8183, 0.494, 0.0606], ["S", 0.4828, 0.1598, 0.0048], ["S", 0.4839, 0.1599, 0.1186], ["Mo", 0.9841, 0.8268, 0.0605], ["S", 0.6506, 0.4929, 0.0037], ["S", 0.6517, 0.4955, 0.1174], ["Mo", 0.9846, 0.3266, 0.0604], ["S", 0.651, 0.9936, 0.0035], ["S", 0.6513, 0.9927, 0.1178], ["Hf", 0.59, 0.4424, 0.4868], ["O", 0.0278, 0.7173, 0.4865], ["O", 0.1869, 0.9715, 0.5658], ["Hf", 0.9082, 0.5423, 0.5336], ["Hf", 0.1258, 0.3459, 0.4805], ["O", 0.5868, 0.1801, 0.9046], ["Hf", 0.7892, 0.0036, 0.5006], ["O", 0.8938, 0.9757, 0.4407], ["Sc", 0.9279, 0.8916, 0.68], ["Sc", 0.3701, 0.4713, 0.5897], ["O", 0.9861, 0.8959, 0.8329], ["Hf", 0.7338, 0.7264, 0.5864], ["O", 0.0122, 0.1036, 0.6594], ["O", 0.5681, 0.99, 0.8173], ["O", 0.11, 0.0117, 0.384], ["O", 0.7547, 0.5932, 0.5334], ["Hf", 0.2256, 0.1656, 0.6845], ["O", 0.4213, 0.3305, 0.3692], ["Hf", 0.0121, 0.1213, 0.3888], ["O", 0.3309, 0.8634, 0.6325], ["O", 0.216, 0.462, 0.3344], ["O", 0.9453, 0.8031, 0.7426], ["O", 0.7103, 0.3106, 0.8066], ["O", 0.577, 0.2587, 0.6125], ["Hf", 0.4345, 0.9838, 0.6896], ["O", 0.8553, 0.159, 0.5959], ["O", 0.5884, 0.5509, 0.6293], ["Hf", 0.9028, 0.5223, 0.8293], ["O", 0.7536, 0.4597, 0.4337], ["Hf", 0.1502, 0.651, 0.7457], ["O", 0.9999, 0.5146, 0.3839], ["O", 0.8946, 0.2967, 0.6815], ["Hf", 0.4771, 0.969, 0.4832], ["O", 0.9815, 0.1769, 0.3248], ["O", 0.7296, 0.3364, 0.5107], ["O", 0.6134, 0.7019, 0.7515], ["Hf", 0.7057, 0.3323, 0.2856], ["O", 0.4612, 0.383, 0.5442], ["O", 0.4344, 0.2592, 0.4644], ["O", 0.4823, 0.8279, 0.7135], ["O", 0.8151, 0.7348, 0.4042], ["O", 0.6925, 0.9489, 0.3653], ["O", 0.7717, 0.5929, 0.8273], ["O", 0.6999, 0.4222, 0.706], ["O", 0.9616, 0.463, 0.7667], ["Hf", 0.8567, 0.5878, 0.3787], ["Hf", 0.6145, 0.0762, 0.3702], ["Sc", 0.4104, 0.661, 0.4916], ["O", 0.0807, 0.7041, 0.8091], ["O", 0.5961, 0.0238, 0.6339], ["O", 0.6511, 0.1007, 0.7244], ["Hf", 0.487, 0.827, 0.5962], ["Hf", 0.135, 0.6507, 0.4384], ["O", 0.2737, 0.4868, 0.5276], ["O", 0.0112, 0.475, 0.484], ["O", 0.0704, 0.6313, 0.5814], ["O", 0.1468, 0.2025, 0.5223], ["Hf", 0.1305, 0.8267, 0.6132], ["Hf", 0.0245, 0.8752, 0.4452], ["O", 0.2667, 0.8705, 0.7399], ["O", 0.4119, 0.1589, 0.693], ["Hf", 0.3686, 0.4679, 0.3896], ["O", 0.4455, 0.0484, 0.4095], ["Hf", 0.4361, 0.6043, 0.7056], ["O", 0.5042, 0.6499, 0.36], ["O", 0.9137, 0.2157, 0.501], ["O", 0.9323, 0.4658, 0.8932], ["O", 0.9847, 0.2837, 0.4136], ["O", 0.9002, 0.3739, 0.2783], ["O", 0.6015, 0.8426, 0.4638], ["O", 0.2767, 0.2379, 0.6097], ["O", 0.9137, 0.7612, 0.6227], ["O", 0.6786, 0.1065, 0.4483], ["O", 0.2125, 0.0218, 0.4692], ["Hf", 0.0203, 0.4619, 0.6324], ["O", 0.5188, 0.559, 0.4496], ["Hf", 0.7932, 0.075, 0.6639], ["O", 0.6366, 0.343, 0.222], ["O", 0.8504, 0.3997, 0.5914], ["O", 0.3346, 0.0589, 0.8242], ["Hf", 0.6575, 0.7797, 0.4022], ["Hf", 0.777, 0.3167, 0.735], ["O", 0.0643, 0.7594, 0.3957], ["Hf", 0.5384, 0.1402, 0.8361], ["Hf", 0.6809, 0.1992, 0.5713], ["O", 0.1606, 0.0962, 0.752], ["O", 0.3793, 0.8007, 0.5356], ["Hf", 0.9919, 0.3586, 0.3372], ["Hf", 0.1604, 0.9407, 0.7863], ["O", 0.8476, 0.8962, 0.54], ["Hf", 0.3241, 0.1447, 0.4044], ["O", 0.3333, 0.7901, 0.4468], ["O", 0.249, 0.5283, 0.4365], ["O", 0.7753, 0.2739, 0.3684], ["O", 0.3796, 0.3939, 0.6943], ["Hf", 0.6325, 0.912, 0.764], ["Sc", 0.0589, 0.1922, 0.5903], ["Hf", 0.828, 0.3133, 0.4462], ["O", 0.5685, 0.1327, 0.3063], ["O", 0.8134, 0.9789, 0.7284], ["O", 0.7493, 0.5081, 0.3196], ["Hf", 0.7968, 0.7539, 0.7912], ["O", 0.5415, 0.6938, 0.5567], ["O", 0.7352, 0.8698, 0.6369], ["O", 0.3142, 0.074, 0.3247], ["O", 0.3956, 0.6421, 0.6373], ["O", 0.7143, 0.8599, 0.828], ["O", 0.1995, 0.2645, 0.4222], ["O", 0.1454, 0.3915, 0.6125], ["O", 0.6304, 0.9991, 0.5404], ["Hf", 0.3123, 0.1593, 0.5332], ["O", 0.2745, 0.5717, 0.7449], ["Hf", 0.5444, 0.3688, 0.6604], ["O", 0.0768, 0.6229, 0.6787], ["O", 0.4705, 0.1024, 0.5309], ["O", 0.14, 0.9567, 0.6679], ["H", 0.64, 0.4038, 0.1961], ["H", 0.2438, 0.9771, 0.3205], ["H", 0.27, 0.5422, 0.3136], ["H", 0.4057, 0.0899, 0.3113], ["H", 0.9939, 0.4831, 0.9204], ["H", 0.6749, 0.2448, 0.9196], ["H", 0.9884, 0.8914, 0.8682], ["H", 0.7513, 0.9287, 0.8537]]}, "structure_after_r2scan": {"lattice_angstrom": [[11.0, 0.0, 0.0], [-5.5, 9.526, 0.0], [0.0, 0.0, 27.187]], "sites_fractional": [["Mo", 0.0974, 0.6522, 0.0629], ["S", 0.7639, 0.3183, 0.0056], ["S", 0.7651, 0.3185, 0.1202], ["Mo", 0.2643, 0.9855, 0.0631], ["S", 0.9308, 0.6521, 0.0054], ["S", 0.9308, 0.6519, 0.1204], ["Mo", 0.0974, 0.152, 0.0629], ["S", 0.7643, 0.8188, 0.0054], ["S", 0.7642, 0.8188, 0.1203], ["Mo", 0.2646, 0.4854, 0.0628], ["S", 0.9308, 0.1516, 0.0053], ["S", 0.9308, 0.1521, 0.1203], ["Mo", 0.4308, 0.8186, 0.063], ["S", 0.0981, 0.4858, 0.0055], ["S", 0.0975, 0.4851, 0.1202], ["Mo", 0.4306, 0.3182, 0.0632], ["S", 0.0977, 0.9853, 0.0055], ["S", 0.0972, 0.9853, 0.1204], ["Mo", 0.5976, 0.6522, 0.0628], ["S", 0.2645, 0.3184, 0.0055], ["S", 0.2639, 0.3186, 0.1204], ["Mo", 0.7642, 0.9854, 0.0629], ["S", 0.4311, 0.6522, 0.0054], ["S", 0.431, 0.6519, 0.1203], ["Mo", 0.5972, 0.1519, 0.0631], ["S", 0.2643, 0.819, 0.0055], ["S", 0.2641, 0.8185, 0.1204], ["Mo", 0.7645, 0.4853, 0.0629], ["S", 0.4302, 0.1519, 0.0058], ["S", 0.4308, 0.1518, 0.1208], ["Mo", 0.9308, 0.8185, 0.0629], ["S", 0.5973, 0.4848, 0.0056], ["S", 0.5979, 0.4857, 0.1202], ["Mo", 0.9309, 0.3183, 0.0626], ["S", 0.5973, 0.9853, 0.0056], ["S", 0.5975, 0.9853, 0.1204], ["Hf", 0.606, 0.4474, 0.4871], ["O", 0.0429, 0.7208, 0.4856], ["O", 0.1982, 0.9741, 0.563], ["Hf", 0.9227, 0.5442, 0.5317], ["Hf", 0.1408, 0.3493, 0.4784], ["O", 0.5789, 0.1622, 0.9048], ["Hf", 0.8066, 0.0102, 0.5018], ["O", 0.9124, 0.9799, 0.4427], ["Sc", 0.9703, 0.9062, 0.6868], ["Sc", 0.3799, 0.4747, 0.587], ["O", 0.0007, 0.8921, 0.8326], ["Hf", 0.7487, 0.7318, 0.5872], ["O", 0.0296, 0.1028, 0.6578], ["O", 0.5793, 0.9867, 0.815], ["O", 0.1247, 0.0171, 0.383], ["O", 0.7703, 0.5975, 0.5354], ["Hf", 0.2499, 0.1732, 0.6826], ["O", 0.4398, 0.3382, 0.3688], ["Hf", 0.0214, 0.1216, 0.3877], ["O", 0.3467, 0.8654, 0.6309], ["O", 0.2336, 0.4666, 0.3329], ["O", 0.9598, 0.7896, 0.7449], ["O", 0.7272, 0.3065, 0.8067], ["O", 0.601, 0.2828, 0.6104], ["Hf", 0.4437, 0.9826, 0.6885], ["O", 0.8709, 0.1534, 0.5933], ["O", 0.6073, 0.5661, 0.6365], ["Hf", 0.9168, 0.5172, 0.8289], ["O", 0.7746, 0.47, 0.4339], ["Hf", 0.1665, 0.6441, 0.7454], ["O", 0.0172, 0.5203, 0.382], ["O", 0.9091, 0.2963, 0.6787], ["Hf", 0.4932, 0.9736, 0.483], ["O", 0.9984, 0.1823, 0.3236], ["O", 0.7418, 0.3408, 0.5093], ["O", 0.6302, 0.7031, 0.7505], ["Hf", 0.7204, 0.3342, 0.2875], ["O", 0.4759, 0.3884, 0.5441], ["O", 0.4513, 0.2656, 0.464], ["O", 0.5028, 0.8316, 0.7093], ["O", 0.835, 0.7417, 0.4034], ["O", 0.7209, 0.9595, 0.3674], ["O", 0.7856, 0.5885, 0.8274], ["O", 0.7248, 0.4254, 0.7076], ["O", 0.9807, 0.4563, 0.7675], ["Hf", 0.8754, 0.5939, 0.378], ["Hf", 0.6314, 0.0791, 0.3702], ["Sc", 0.4283, 0.6664, 0.4912], ["O", 0.0953, 0.6993, 0.8088], ["O", 0.6096, 0.0419, 0.6328], ["O", 0.6726, 0.0993, 0.7242], ["Hf", 0.5101, 0.8327, 0.5971], ["Hf", 0.1519, 0.6553, 0.4372], ["O", 0.2862, 0.4915, 0.5258], ["O", 0.027, 0.4791, 0.4822], ["O", 0.0797, 0.6336, 0.5813], ["O", 0.1642, 0.2082, 0.5207], ["Hf", 0.1468, 0.8318, 0.6106], ["Hf", 0.0426, 0.8807, 0.4444], ["O", 0.2805, 0.864, 0.7393], ["O", 0.4367, 0.1677, 0.6927], ["Hf", 0.3862, 0.4757, 0.3884], ["O", 0.4626, 0.0547, 0.4087], ["Hf", 0.4594, 0.6089, 0.7015], ["O", 0.5232, 0.6595, 0.3603], ["O", 0.93, 0.2216, 0.4993], ["O", 0.9472, 0.4641, 0.8932], ["O", 0.9985, 0.2871, 0.4118], ["O", 0.9128, 0.3739, 0.2775], ["O", 0.6198, 0.8482, 0.4643], ["O", 0.2889, 0.2339, 0.6086], ["O", 0.9316, 0.7799, 0.6258], ["O", 0.6936, 0.1109, 0.4479], ["O", 0.2314, 0.0274, 0.4679], ["Hf", 0.037, 0.4616, 0.6304], ["O", 0.5372, 0.5652, 0.4491], ["Hf", 0.8055, 0.0728, 0.6607], ["O", 0.6459, 0.3484, 0.2245], ["O", 0.8706, 0.3963, 0.5876], ["O", 0.3493, 0.0611, 0.8199], ["Hf", 0.6767, 0.7846, 0.4032], ["Hf", 0.7976, 0.314, 0.7348], ["O", 0.0842, 0.7661, 0.3949], ["Hf", 0.5511, 0.1368, 0.8347], ["Hf", 0.6919, 0.2033, 0.5712], ["O", 0.1554, 0.0713, 0.7457], ["O", 0.4022, 0.8061, 0.5351], ["Hf", 0.0097, 0.3635, 0.3359], ["Hf", 0.1725, 0.9307, 0.7857], ["O", 0.8642, 0.903, 0.5422], ["Hf", 0.3401, 0.1512, 0.4033], ["O", 0.3495, 0.7949, 0.4468], ["O", 0.2656, 0.5328, 0.4347], ["O", 0.7886, 0.2785, 0.3679], ["O", 0.3944, 0.3932, 0.6943], ["Hf", 0.6498, 0.9124, 0.7613], ["Sc", 0.0729, 0.1862, 0.5887], ["Hf", 0.842, 0.3167, 0.4454], ["O", 0.5831, 0.1324, 0.3064], ["O", 0.8289, 0.9713, 0.7235], ["O", 0.7638, 0.5111, 0.3201], ["Hf", 0.81, 0.7492, 0.7919], ["O", 0.554, 0.6878, 0.5556], ["O", 0.7122, 0.8696, 0.6291], ["O", 0.3302, 0.0807, 0.3239], ["O", 0.4037, 0.641, 0.6351], ["O", 0.7349, 0.8662, 0.826], ["O", 0.2131, 0.2674, 0.4206], ["O", 0.1593, 0.3884, 0.6105], ["O", 0.6464, 0.006, 0.5398], ["Hf", 0.3286, 0.1645, 0.5317], ["O", 0.2981, 0.5743, 0.7425], ["Hf", 0.5694, 0.3794, 0.6627], ["O", 0.092, 0.616, 0.6791], ["O", 0.4862, 0.1077, 0.5312], ["O", 0.1747, 0.963, 0.6661], ["H", 0.6342, 0.4172, 0.2068], ["H", 0.2542, 0.986, 0.3195], ["H", 0.2865, 0.5301, 0.3067], ["H", 0.4198, 0.0907, 0.3108], ["H", 0.0112, 0.4793, 0.9195], ["H", 0.6624, 0.216, 0.9241], ["H", 0.0037, 0.9168, 0.8666], ["H", 0.7606, 0.9301, 0.8531]]}, "definitions": "The barrier for holes is the channel's valence edge less the insulator's, and that for electrons is the insulator's conduction edge less the channel's. By our own rule, the glass's valence edge passes over one filled level for every 20 anions, which in oxides usually puts it 0.2 to 0.7 eV under the highest, and with nitrogen can put it further. Its conduction edge passes over up to as many empty levels that are spread over fewer than ten atoms.", "run_times": ["r²SCAN and HSE06 on the channel in our DFT code, 2 runs (3 to 12 atoms): 8 to 30 s each on 16 vCPUs (AMD EPYC, Intel Xeon).", "melt, quench and vibrations of the glass with PET-MAD, 6 runs (106 atoms): 2,211 to 2,326 s each on 4 vCPUs (AMD EPYC).", "r²SCAN relaxation of the glass in our DFT code, 6 runs (106 atoms): 157 to 809 s each on 16 vCPUs (AMD EPYC, Intel Xeon).", "levels of the glass in our DFT code, once with HSE06 and twice with dielectric-dependent PBE0, 6 runs (106 atoms): 526 to 819 s each on 16 vCPUs (AMD EPYC, Intel Xeon).", "melt and quench of the film with PET-MAD, 16 runs (124 atoms): 1,875 to 2,293 s each on 4 vCPUs (AMD EPYC).", "relaxation of the sheet on the film with PET-MAD and D3, 16 runs (160 atoms): 448 to 923 s each on 4 vCPUs (AMD EPYC).", "r²SCAN+rVV10 relaxation of the stack in our DFT code, 16 runs (160 atoms): 98 to 421 s each on 16 vCPUs (AMD EPYC, Intel Xeon)."]}